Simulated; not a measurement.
{"formula": "SrIn3Sn", "space_group": "Cmcm", "property": "relaxed structure and formation energy", "method": {"name": "r²SCAN", "program": "dft", "known_error": "On alloys and other crystals with few anions or none in our tests, it missed measured formation enthalpies by 0.05 eV per atom and volumes by 1.5% on average. Its competing phases and elements may have used any of our builds. Put on one zero, their energies agreed within 0.13 meV per atom in nine of ten, but about one magnetic run in fifty ended in another state."}, "notes": ["A learned potential took the relaxation's first steps, and DFT finished it. No distortion of lower symmetry was looked for, except any that an order of spins or orbitals brings, so the crystal may be unstable against one.", "The values with spin–orbit coupling rest on a further run, with no atom moved. All the others leave it out.", "The hull is built from a list of measured and predicted phases of these elements, in the same method. Most of those were relaxed by a learned potential and then loosely by DFT, which in a few left the potential's cell as it was.", "The states at the Fermi level are averaged over about 0.1 eV.", "A label such as In1 counts that element's sites, in the structure's order.", "The formation energy is relative to fcc Sr (ferromagnetic in r²SCAN, unlike the real metal; the moments lower that metal by about 8 meV per Sr atom), tetragonal In and grey Sn.", "Our list of phases has no other structure of this formula, so none was compared.", "r²SCAN puts grey tin, the reference for Sn, about 0.1 eV per atom too far below white tin, the metal (against the real difference in Mehl et al., arXiv:2010.07168). So a metal's formation energy can be about 0.1 eV too high for each Sn atom, as our fit to measured intermetallics also finds, with a wide scatter. That changes its energy above the hull only where elemental Sn is a competing phase."], "caution": "Some of these results are doubtful; see the notes after them.", "structure": {"cell": {"a": 7.328, "b": 11.528, "c": 7.164}, "sites": [["Sr", "4c", 0, 0.2364, 0.25], ["In", "4c", 0, 0.6346, 0.25], ["In", "8e", 0.2636, 0, 0], ["Sn", "4c", 0, 0.8784, 0.25]], "relaxed_in": "r²SCAN", "before_relaxation": {"source": "a calculated one from the Alexandria database", "space_group": "Cmcm", "cell": {"a": 7.564, "b": 11.774, "c": 6.989}, "sites": [["Sr", "4c", 0, 0.2336, 0.25], ["In", "4c", 0, 0.6396, 0.25], ["In", "8e", 0.2674, 0, 0], ["Sn", "4c", 0, 0.8812, 0.25]]}}, "values": {"formation_energy_eV_per_atom": -0.352, "energy_above_hull_meV_per_atom": 46, "cohesive_energy_eV_per_atom": 2.8, "band_gap_eV": 0.0, "states_at_fermi_level_per_eV_per_atom": 0.29, "unenhanced_sommerfeld_coefficient_mJ_per_K2_per_mol_of_atoms": 0.68, "density_g_per_cm3": 6.04, "volume_Å3_per_atom": 30.26, "magnetic_order": "none", "formation_energy_with_spin_orbit_eV_per_atom": -0.355, "band_gap_with_spin_orbit_eV": 0.0, "states_at_fermi_level_with_spin_orbit_per_eV_per_atom": 0.29, "dimensions_of_bonding": 3, "is_polar": false, "nearest_neighbours_Å": {"In–Sn": 2.81, "In–In": 2.94, "Sr–In": 3.79}, "neighbours": {"Sr": "12 In at 3.79 to 3.93 Å and 5 Sn (2 at 3.82, 2 at 4.01 and 1 at 4.13 Å)", "In1": "1 Sn at 2.81 Å, 4 In at 2.94 Å and 4 Sr (2 at 3.85 and 2 at 3.88 Å)", "In2": "6 In (2 at 2.94 and 4 at 3.47 to 3.86 Å), 2 Sn at 2.98 Å and 4 Sr (2 at 3.79 and 2 at 3.93 Å) [distorted cuboctahedron]", "Sn": "5 In (1 at 2.81 and 4 at 2.98 Å) and 5 Sr (2 at 3.82, 2 at 4.01 and 1 at 4.13 Å)"}, "lowest_mixture_of_other_formulas": [{"formula": "SrIn4", "space_group": "I4/mmm", "share_of_atoms": 0.667, "formation_energy_eV_per_atom": -0.407, "structure_is_from": "the Materials Project"}, {"formula": "SrInSn", "space_group": "P6_3/mmc", "share_of_atoms": 0.2, "formation_energy_eV_per_atom": -0.633, "structure_is_by_analogy": true}, {"formula": "Sn", "share_of_atoms": 0.133}], "energy_above_that_mixture_meV_per_atom": 46}, "notes_on_the_results": {"notes": ["In a separate calculation of its elastic constants at 0 K, a strain lowered the structure's energy, so it came out mechanically unstable. These values are for it undistorted.", "No moments survive from a start with parallel spins.", "Its electrons could fill whole bands, but these overlap the next by at least 1.53 eV."]}, "run_times": {"relaxation_and_ground_state": ["The learned potential PET-MAD, first guess at the structure, which DFT may not use (10 atoms): 13 s on 4 vCPUs (AMD EPYC).", "r²SCAN single point, 4 runs (10 atoms): from 9 s (36 k-points, spin-polarised) to 23 s (300 k-points) on 4 vCPUs (AMD EPYC), summing to 62 s.", "r²SCAN relaxation (10 atoms, 128 k-points, 6 steps): 15 s on 16 vCPUs (AMD EPYC).", "r²SCAN single point with band energies (10 atoms, 144 k-points, bands at 154 k-points): 13 s on 16 vCPUs (AMD EPYC).", "r²SCAN single point with density of states (10 atoms, 64 k-points, 512-point k-mesh for the density of states): 10 s on 16 vCPUs (AMD EPYC).", "r²SCAN+SOC single point with density of states (10 atoms, 64 k-points, 512-point k-mesh for the density of states): 28 s on 16 vCPUs (AMD EPYC).", "Together these used 23 vCPU-minutes."]}}